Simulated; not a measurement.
{"material": "amorphous Si₅₀La₃₀Hf₂₀ oxide", "nominal_atomic_percent": {"Hf": 7.02, "La": 10.53, "O": 64.91, "Si": 17.54}, "how_its_cells_were_made": "The learned potential PET-MAD-S 1.6 cooled 6 melts of about 98 atoms (starting temperature 3900 to 4400 K) at 86 to 98 K/ps, with its pressure corrected to DFT's, to 45% of their starting temperature, and then to 300 K in a few ps. VASP, in r²SCAN+rVV10 without spin, then relaxed each glass's atoms and volume at 0 K. Springs kept the hot anions from pairing. So fast a quench leaves more disorder than a real glass has, and the composition may really crystallise or unmix.", "cell": "Number 6 of 6. One cell's values scatter about the glass's.", "atoms_in_the_cell": {"Hf": 7, "La": 10, "O": 63, "Si": 17}, "structure": {"method": "A learned potential's quench, last relaxed in r²SCAN+rVV10 by our DFT code.", "cubic_cell_side_angstrom": 11.009, "positions_angstrom": {"Hf": [[5.57, 2.51, 3.08], [2.82, 1.84, 4.93], [9.26, 2.51, 0.43], [5.79, 2.41, 0.02], [1.5, 1.96, 7.7], [7.54, 10.5, 1.31], [8.32, 5.51, 0.93]], "La": [[5.17, 6.84, 1.25], [10.74, 7.7, 3.26], [0.52, 4.49, 4.99], [3.36, 5.41, 8.7], [4.3, 10.02, 2.8], [9.03, 2.13, 7.46], [3.67, 9.64, 9.61], [10.58, 10.45, 9.66], [5.18, 10.9, 6.41], [10.4, 0.61, 3.2]], "O": [[3.31, 5.66, 0.06], [2.27, 7.24, 7.86], [2.57, 2.17, 0.75], [1.09, 5.39, 9.94], [4.94, 3.42, 1.47], [9.52, 6.8, 1.72], [1.31, 7.05, 1.11], [5.71, 10.22, 8.68], [10.07, 6.03, 8.44], [8.33, 10.39, 8.48], [9.42, 1.6, 9.75], [2.01, 3.34, 6.17], [7.71, 3.96, 7.77], [1.39, 9.68, 6.84], [8.67, 1.17, 1.83], [0.88, 1.08, 5.5], [6.98, 0.66, 10.51], [1.29, 4.43, 1.42], [6.26, 5.52, 5.08], [9.7, 8.41, 7.55], [10.82, 6.56, 5.87], [8.28, 10.0, 3.36], [4.35, 3.62, 4.4], [9.23, 3.95, 2.17], [3.71, 5.86, 5.54], [0.1, 2.03, 1.3], [5.46, 3.61, 9.4], [1.68, 6.07, 3.78], [9.81, 2.74, 4.47], [9.01, 9.85, 0.27], [4.29, 1.12, 10.24], [4.95, 7.6, 9.81], [10.95, 9.8, 4.61], [0.05, 3.62, 8.14], [2.55, 10.68, 4.51], [2.61, 3.05, 9.18], [1.32, 8.99, 10.28], [1.73, 2.58, 3.27], [7.48, 3.42, 0.3], [7.79, 9.56, 6.07], [3.23, 8.96, 0.93], [7.83, 7.59, 4.27], [6.06, 9.13, 1.51], [3.88, 9.16, 7.2], [6.81, 1.3, 7.79], [9.81, 4.39, 10.51], [8.3, 6.49, 6.53], [5.89, 0.96, 1.83], [1.85, 0.7, 9.51], [6.85, 5.67, 2.13], [0.76, 9.45, 1.93], [5.87, 9.52, 4.48], [2.41, 8.05, 5.24], [8.81, 5.11, 4.42], [7.28, 2.97, 3.9], [5.88, 5.86, 8.25], [7.21, 6.49, 10.49], [3.24, 1.16, 6.82], [3.99, 7.39, 3.26], [5.07, 3.99, 6.88], [7.19, 8.08, 8.31], [4.61, 1.11, 4.23], [10.89, 0.85, 7.76]], "Si": [[6.93, 0.19, 8.97], [8.72, 3.64, 3.66], [1.18, 10.45, 5.41], [7.43, 9.17, 4.47], [2.49, 8.43, 6.82], [6.37, 7.06, 9.24], [6.2, 4.23, 8.1], [1.45, 2.84, 1.69], [1.75, 5.63, 0.43], [8.21, 9.04, 7.55], [9.81, 6.83, 7.07], [3.0, 6.81, 4.36], [1.62, 8.66, 0.81], [10.72, 4.79, 9.25], [4.88, 4.74, 5.44], [7.73, 6.16, 5.05], [2.84, 1.8, 10.2]]}}, "density": {"method": "The volume that VASP's r²SCAN+rVV10 gave after the learned potential's quench.", "known_error": "It was 4% from the measured density (root mean square) in 45 oxide glasses and dense films.", "g_per_cm3": 5.13}, "thermal_conductivity": {"method": "Calculated by the harmonic theory of Allen and Feldman, in r²SCAN+rVV10 without spin, by our plane-wave PAW DFT code. That relaxed the cell's atoms again at its volume, to 0.003 eV/Å, and found its force constants by perturbation theory, at 500 eV and Γ. They were interpolated to 4×4×4 wavevectors, with the long-ranged forces of the Born charges. A mode's diffusivity sums its couplings to the others by the heat flux, and we gave that sum's delta function a Gaussian's standard deviation of 1.3 meV, which is four spacings of the lower half of the modes. The modes have Bose–Einstein statistics, and the structure is frozen at every temperature. Anharmonicity, the long free paths of sound waves, any electrons' heat and a film's interfaces are left out.", "known_error": "It usually reads low, and it failed its check on films. For about 55 bulk oxide glasses at room temperature, it gave a median 0.8 of the measured value, and 0.65 to 1.1 for eight in ten. About a quarter of those were measured as diffusivities, which we multiplied by our own heat capacities. For 19 oxide and nitride films the median was 0.8 too, but that range was 0.5 to 1.6, and it predicted the changes between one laboratory's films no better than assuming none. In–Zn and In–Ga–Zn oxides read 0.45 to 0.75, and no oxide of Hf or Zr could be checked. Other temperatures are nearly unchecked, and the cold values can be much lower still, as Si₃N₄'s was at 100 K.", "at_300_k_w_per_m_k": 0.622, "along_x_y_and_z_at_300_k_w_per_m_k": [0.648, 0.596, 0.621], "by_temperature_w_per_m_k": {"100 K": 0.334, "150 K": 0.446, "200 K": 0.524, "250 K": 0.58, "300 K": 0.622, "400 K": 0.676, "500 K": 0.709, "600 K": 0.73}}, "dielectric_response": {"method": "Perturbation theory in r²SCAN+rVV10 by our DFT code, on a shifted 2×2×2 mesh, with the ions' part from the harmonic modes at Γ. One soft mode can dominate that part in a cell.", "known_error": "These weren't themselves checked against measurements. In 356 oxide cells both constants were a median 2% above those of a method in VASP, whose static constant erred by about 25% against measured oxides. That one was 1.6 to 1.8 times too high for five of nine films with much La or Zr, and only 0.4 to 0.6 of the four highest measured constants, those of Nb₂O₅, SrTa₂O₆, LaLuO₃ and a bismuth borate.", "electronic_dielectric_constant": 3.25, "static_dielectric_constant": 12.3, "mean_born_charges_e": {"Hf": 4.49, "La": 4.08, "O": -2.06, "Si": 3.39}}, "run_times": ["r²SCAN+rVV10 relaxation, perturbation theory with a field and Allen–Feldman sums in our DFT code (97 atoms): 555 s on 16 vCPUs (AMD EPYC)."]}